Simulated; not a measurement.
{"formula": "MgNi4Sn5", "space_group": "C2/m", "property": "Mössbauer parameters", "of": {"nucleus": "119Sn"}, "method": {"name": "r²SCAN", "program": "dft", "known_error": "In our tests its isomer shifts missed 27 measured ones by 0.12 mm/s on average, and its splittings were typically a quarter off, and too large for tin(II)."}, "notes": ["The parameters are for atoms at rest. Velocities are for the γ ray of 23.87 keV. The splitting has the sign of eQVzz, for the excited level's tabulated quadrupole moment Q of −132 mb (Stone, IAEA, INDC(NDS)-0833, 2021). A site's number counts its element's sites in the structure's order.", "The isomer shift is against CaSnO₃ or SnO₂, from the density at the nucleus by a straight line that is fitted to the measured shifts of 27 sites. How well it ranks similar crystals hasn't been tested.", "Spin–orbit coupling is left out, which can move the gradients at and beside Sn. In our tests it moved some heavy elements' by next to nothing, and Bi's in Bi₂Se₃ by over half.", "The remaining notes are on the crystal's structure and ground state.", "r²SCAN puts grey tin, the reference for Sn, about 0.1 eV per atom too far below white tin, the metal (against the real difference in Mehl et al., arXiv:2010.07168). So a metal's formation energy can be about 0.1 eV too high for each Sn atom, as our fit to measured intermetallics also finds, with a wide scatter. That changes its energy above the hull only where elemental Sn is a competing phase."], "structure": {"cell": {"a": 12.906, "b": 4.391, "c": 6.294, "beta": 91.61}, "sites": [["Mg", "2a", 0, 0, 0], ["Ni", "4i", 0.1658, 0, 0.752], ["Ni", "4i", 0.4924, 0, 0.2535], ["Sn", "2c", 0, 0, 0.5], ["Sn", "4i", 0.3313, 0, 0.5094], ["Sn", "4i", 0.3363, 0, 0.9892]], "relaxed_in": "r²SCAN", "starting_structure": "a calculated one from the Alexandria database"}, "values": {"sites": {"Sn1": {"isomer_shift_mm_per_s": 1.68, "quadrupole_splitting_mm_per_s": 1.17, "Vzz_1e21_V_per_m2": -13.1, "asymmetry": 0.67, "Vzz_axis": "at 28° to its shortest bond (to Ni)"}, "Sn2": {"isomer_shift_mm_per_s": 1.94, "quadrupole_splitting_mm_per_s": 0.63, "Vzz_1e21_V_per_m2": -7.36, "asymmetry": 0.48, "Vzz_axis": "towards a neighbouring Ni"}, "Sn3": {"isomer_shift_mm_per_s": 1.77, "quadrupole_splitting_mm_per_s": 0.99, "Vzz_1e21_V_per_m2": -11.5, "asymmetry": 0.52, "Vzz_axis": "towards a neighbouring Ni"}}, "mean_isomer_shift_mm_per_s": 1.82}, "ground_state": {"method": "r²SCAN", "program": "dft", "energy_above_hull_meV_per_atom": 94, "magnetic_order": "none"}, "notes_on_the_results": {"notes": ["By Löwdin's projections, Sn1's valence shell holds 1.46 s and 3.08 p electrons, of which the p orbital along the axis of Vzz holds 1.21 electrons, and the two across it 0.94 each on average; Sn2's valence shell holds 1.44 s and 2.74 p electrons, of which the p orbital along the axis of Vzz holds 0.97 electrons, and the two across it 0.88 each on average; Sn3's valence shell holds 1.48 s and 2.99 p electrons, of which the p orbital along the axis of Vzz holds 1.07 electrons, and the two across it 0.96 each on average. These counts move charge from anions to cations, so they compare only between sites with like neighbours, and to about 0.03 electron. In our tests such counts followed large changes of a gradient, but not always those of about 10%. In a few test crystals an s electron was worth about +3.6 mm/s of shift, and a p electron −0.4."]}, "run_times": {"this_property": ["r²SCAN single point with electric field gradients, 2 runs (10 atoms): 21 s (1,050 k-points) and 27 s (2,240 k-points) on 16 vCPUs (AMD EPYC).", "r²SCAN single point (10 atoms, 480 k-points): 23 s on 16 vCPUs (Intel Xeon).", "Together these used 19 vCPU-minutes."]}}